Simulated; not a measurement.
{"formula": "MgHgBr4", "space_group": "R-3m", "property": "refractive index and optical absorption", "method": {"name": "r²SCAN+rVV10 by independent particles, moved to HSE06's gap, without excitons, local fields, phonons or spin–orbit coupling", "program": "dft", "known_error": "In our tests on 54 crystals with direct gaps over 1.2 eV, it missed the refractive index measured below the gap by 3% on average, while Abbe numbers were about a quarter too high, and absorption near the edge was often only half the measured."}, "notes": ["Local fields would lower the index and the absorption most for light polarised perpendicular to its layers. In our tests on four layered semiconductors, that index less the one within the layers was 0.2 to 0.6 too high, so a large birefringence may be half the real one, and a small one many times too small or of the wrong sign. If p, d or f levels of Hg form a band edge, spin–orbit coupling mixes them, which can brighten a weak or forbidden transition, though not one that parity forbids.", "The onsets share the error of HSE06's gap. In our tests on 150 semiconductors to which it gave 1 to 4 eV, HSE06 missed the measured gap by 0.3 eV on average, and was up to about 1 eV too narrow in ionic ones.", "The remaining notes are on the crystal's structure and ground state.", "The gap of a halide in r²SCAN+rVV10 is typically 25 to 35% too narrow, by our tests.", "With spin–orbit coupling a gap in r²SCAN+rVV10 is usually too narrow, so it needn't be nearer the real one than the gap without."], "caution": "Some of these results are doubtful; see the notes after them.", "values": {"refractive_index_at_long_wavelengths": 2.03, "electronic_permittivity": 4.12, "refractive_index_at_589_nm": 2.1, "refractive_index_at_589_nm_by_polarisation": {"across c": 2.11, "along c": 2.09}, "birefringence_at_long_wavelengths": 0.017, "birefringence_at_589_nm": 0.019, "abbe_number": 19, "onset_of_direct_absorption_at_1_per_μm_eV": 3.77, "onset_above_band_gap_eV": 0.52, "onset_of_direct_absorption_at_10_per_μm_eV": 4.14, "direct_absorption_at_589_nm_per_μm": 0, "efficiency_of_an_ideal_solar_cell_0.5_μm_thick_by_direct_absorption_percent": 0.6}, "structure": {"cell": {"a": 3.924, "c": 37.882}, "sites": [["Mg", "3a", 0, 0, 0], ["Hg", "3b", 0, 0, 0.5], ["Br", "6c", 0, 0, 0.123], ["Br", "6c", 0, 0, 0.2947]], "relaxed_in": "r²SCAN+rVV10", "starting_structure": "a calculated one, made by putting other elements into a structure from the Materials Project or the Crystallography Open Database and relaxing it with the learned potential PET-OMat"}, "ground_state": {"method": "r²SCAN+rVV10", "program": "dft", "energy_above_hull_meV_per_atom": 18, "magnetic_order": "none"}, "notes_on_the_results": {"notes": ["Every transition is moved up by 0.66 eV, which makes the least direct gap 3.25 eV, as in HSE06. That is also its band gap, to within 0.02 eV.", "The transition across r²SCAN+rVV10's least direct gap, at Γ, is forbidden or nearly so: its Kane energy 2|p|²/m is under 0.01 eV. The first transition at that point whose mean Kane energy is 1 eV or more lies 0.54 eV higher.", "Direct absorption that is under 1 per μm, but can still matter in a thick piece, begins at the least direct gap of 3.25 eV.", "The polarisations' onsets lie close together: their spread, from where one reaches 1 per μm to where all do, is 0.06 eV.", "Up to 10 eV, the mean ε₂, smoothed by 0.1 eV, has peaks of 5.4 at 5.1 eV, 2.9 at 6.5 eV, 3.9 at 7.4 eV and 6.1 at 8.7 eV.", "Spin–orbit coupling, which is left out, narrows the least direct gap by 0.15 eV, and may move the onsets by as much."]}, "run_times": {"this_property": ["HSE06 single point with band energies (6 atoms, 64 k-points, bands at 2 k-points): 12 s on 16 vCPUs (AMD EPYC).", "r²SCAN+rVV10 single point with independent-particle optics (6 atoms, 98 k-points, 60 bands, k·p interpolation between the k-points): 35 s on 4 vCPUs (Intel Xeon).", "r²SCAN+rVV10 single point with independent-particle optics (6 atoms, 98 k-points, 1 k-point for the optics, 14 empty bands): 16 s on 4 vCPUs (Intel Xeon).", "Together these used 6.6 vCPU-minutes."]}}